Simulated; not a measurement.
{"subject": "A step of wet etching: the Si–Si bond of SiH₂–SiH₂ in the ring SiH₂(SiH₂)₅, attacked in water by F⁻, with 3 further water molecules", "context": "The cluster is a free molecule that stands for one site of amorphous silicon, with no lattice to hold it. The etchant is met in ammonium fluoride and buffered HF. Clusters and etchants are crossed systematically, so this needn't be a workable etch, and one step's rate isn't a film's etch rate.", "cluster_smiles": "[SiH2]1[SiH2][SiH2][SiH2:2][SiH2:1][SiH2]1", "etchant_smiles": "[F-:3]", "numbered_atoms": "1 is the centre, 2 leaves it, and 3 or an atom like it attacks. Protons on N, O, S and halogens are free to move, so the names are of the starting forms.", "total_charge": -1, "method": {"search": "A learned potential (OrbMol-v2), with a correction for the solvent that we fitted to DFT, searched at random for the complexes, intermediates and saddles, with protons passing directly or by way of the other molecules. It kept only paths on which the named etchant breaks the named bond, though a water may bind the centre too, and which leave the cluster's other bonds whole. So an attack by another of the molecules, on another bond or on a capping group may be faster. Most of that search ran on a quicker network that we taught to copy the potential, which then refined the lowest. All structures are closed shells, so no path by way of radicals, or of the solid's own electrons and holes, was searched.", "structures_and_vibrations": "B3LYP-D4 in PySCF, in a C-PCM continuum of water with SMD's radii (but at least 2 Å for metals), then converged the lowest candidates, followed each saddle downhill to both its ends by relaxations in short steps, and gave the vibrations, by differences of its forces. Its basis is def2-SVP on H to F, and def2-TZVP on heavier atoms without the main groups' f functions, with diffuse functions on N, chalcogens and halogens. Every structure, vibration and energy here is from DFT or beyond. ", "energies": "Final energies are single points by PySCF, in the def2-TZVPD basis with density fitting, in SMD's continuum of water at 25 °C, with SMD18's radii for Br and I and at least 2 Å for each metal. Elements past Kr have def2's scalar-relativistic core potentials, and there is no other relativity, no spin–orbit coupling and no counterpoise correction. The second continuum is C-PCM, with 1.2 times the van der Waals radii (1.32 Å for H, and at least 2.4 Å for metals) and no surface tensions. The values in a vacuum are on the same structures. There most ions with two or more negative charges don't bind their last electrons, which only the basis holds in. CCSD(T) is a composite estimate of its basis limit in a vacuum, with ωB97M-V's solvation energy added: Hartree–Fock in quadruple zeta, MP2's correlation extrapolated from triple and quadruple zeta (both by PySCF), and Psi4's DLPNO-CCSD(T) less its local MP2 in triple zeta, with its normal cut-offs, but for a tight one on pairs and looser ones on triples. The bases are jun-cc-pV(n+d)Z for H, B to F and Al to Cl, cc-pwCVnZ for the d block, and aug-cc-pwCVnZ less its highest diffuse shell for the heavier p block, with core potentials from Cu on. The d block's outer cores and the heavier p block's d shells are correlated, and other cores are frozen. On 14 small reactions of ours, the local approximation was 0.014 eV (0.6% of their mean size) from canonical CCSD(T) on average, and at most 0.04 eV (3%), and bound every complex a little too weakly.", "charges_and_bond_orders": "Charges, Wiberg's bond orders (both in intrinsic atomic orbitals) and frontier levels are ωB97M-V's in SMD. Atoms are numbered by their lines in that point's own structure, and angles are in degrees.", "free_energies": "A free energy adds to each method's energy the zero-point and thermal terms of a rigid rotor and harmonic oscillator, with Grimme's free-rotor entropy for soft modes, at 1 mol/L. Each state is the lowest arrangement that was found for it, with no symmetry number or entropy of conformers, so values are for one bond. Changes of conformer and of hydrogen bonds, the moves of protons away from an intermediate's centre or within the reactants' and products' complexes, and a metal's uptake of water are all taken to be fast.", "barriers_and_rates": "The barrier is the largest rise in free energy along the path, from the separate reactants, their complex, or any intermediate that is reached before that rise's top. B3LYP-D4, with estimated thermal terms, judges which minima off the path are so reached. But where such a minimum seemed deep enough to raise the barrier, and its way in lay within about 30 kJ/mol of that top, ωB97M-V at 25 °C settles it for all methods. Every method's barrier is along the path that is lowest by ωB97M-V, which needn't be its own lowest. Rates are Eyring's, with no tunnelling or recrossing. The continuum is that of pure water at 25 °C at every temperature, which is a rough stand-in for a hot or concentrated bath, and its own entropy is counted in the energy. Bringing molecules together costs a gas's entropy here, so a barrier from the separate reactants probably grows too fast with temperature, by roughly 15 kJ/mol in 100 K, and these rates give no reliable activation energy."}, "known_errors": "These calculations missed their check against measurements, in every method. On 31 measured rates of molecules in water, ωB97M-V's barriers are 13 kJ/mol (17%) off on average, which is over a hundredfold in rate. It orders 49 of 53 clearly different pairs of molecules' rates rightly, but its differences are about as far off as the measured ones are large. Against 19 etch rates of Si, Ge and their compounds, each taken as one site's barrier, it's 27 kJ/mol (30%) off, and orders only 16 of 21 clear pairs rightly, so it doesn't predict selectivities. Its 22 activation energies are 30 kJ/mol (51%) too low on average. No molecule tested an oxidation, fluoride's attack on Si, or any bond of Si or Ge but Si–O, and nothing tested HfO₂, ZrO₂, a low-k film or any III–V compound but AlN. For Si–Si and Si–H bonds, ωB97M-V's barriers are 4 kJ/mol (5%) off on average against five etch rates of silicon, in baths with no oxidant. In our own tests, three new searches in place of the one, with an earlier and less thorough way of following them up, moved 102 barriers by 4 kJ/mol (6%) on average, 13 of them by over 10, and by at most 26. Converging and vibrating the structures again in a triple-zeta basis on every atom moved 21 smaller cases' barriers by 1.2 kJ/mol (1.4%) on average, and by at most 4. The forces leave out the grid's response. Adding it, on a finer grid, moved 34 structures' free energies by 0.3 kJ/mol on average (0.4% of a typical barrier), and by at most 3.", "separate_reactants": {"about": "The zero of every level is the cluster alone at 1 mol/L, and the etchant together with its waters at 1 mol/L, each in the continuum.", "cluster": {"centre": "Si5", "centre's_charge": 0.22, "centre's_neighbours": [{"atoms": "Si5–Si4", "group": "SiH₂(Si), which leaves", "length_ang": 2.348, "bond_order": 1.0, "charge": 0.22}, {"atoms": "Si5–Si6", "group": "SiH₂(Si)", "length_ang": 2.348, "bond_order": 1.0, "charge": 0.22, "angle_from_the_leaving_atom": 110}, {"atoms": "Si5–H15", "group": "H", "length_ang": 1.489, "bond_order": 0.96, "charge": -0.12, "angle_from_the_leaving_atom": 109}, {"atoms": "Si5–H16", "group": "H", "length_ang": 1.49, "bond_order": 0.96, "charge": -0.1, "angle_from_the_leaving_atom": 111}], "highest_filled_eV": -9.508, "lowest_empty_eV": 0.819}, "etchant_with_its_waters": {"molecules": "F⁻ + 3 H₂O", "highest_filled_eV": -11.043, "imaginary_modes_counted_as_real_per_cm": ["44i"]}}, "mechanism": "associative: the centre takes a new group, and the bond breaks afterwards", "lowest_path_found": [{"point": "the reactants' complex", "molecules": "Si₆H₁₂ + F⁻ + 3 H₂O", "free_energy_at_25_C_kJ_per_mol": {"ωB97M-V": 30.1, "PBE0-D3(BJ)": 30.7, "r²SCAN-D4": 29.5, "LC-ωPBE-D3(BJ)": 31.1, "ωB97M-V in C-PCM": 39.4}, "energy_without_thermal_terms_by_ωB97M-V_kJ_per_mol": -24.8, "centre": "Si5", "centre's_charge": 0.21, "centre's_neighbours": [{"atoms": "Si5–Si4", "group": "SiH₂(Si), which leaves", "length_ang": 2.348, "bond_order": 1.0, "charge": 0.22}, {"atoms": "Si5–Si6", "group": "SiH₂(Si)", "length_ang": 2.348, "bond_order": 1.0, "charge": 0.22, "angle_from_the_leaving_atom": 112}, {"atoms": "Si5–H19", "group": "H", "length_ang": 1.49, "bond_order": 0.96, "charge": -0.11, "angle_from_the_leaving_atom": 108}, {"atoms": "Si5–H20", "group": "H", "length_ang": 1.49, "bond_order": 0.96, "charge": -0.1, "angle_from_the_leaving_atom": 110}]}, {"point": "saddle 1", "what": "Between the two ends of its descents, Si5–F7 forms.", "unstable_mode_per_cm": "92i", "that_mode_mostly_changes": ["Si5–F7"], "free_energy_at_25_C_kJ_per_mol": {"ωB97M-V": 54.3, "PBE0-D3(BJ)": 59.1, "r²SCAN-D4": 54.5, "LC-ωPBE-D3(BJ)": 65.1, "ωB97M-V in C-PCM": 53.4}, "energy_without_thermal_terms_by_ωB97M-V_kJ_per_mol": -14.8, "centre": "Si5", "centre's_charge": 0.42, "centre's_neighbours": [{"atoms": "Si5–Si4", "group": "SiH₂(Si), which leaves", "length_ang": 2.345, "bond_order": 0.98, "charge": 0.19}, {"atoms": "Si5–Si6", "group": "SiH₂(Si)", "length_ang": 2.421, "bond_order": 0.88, "charge": 0.11, "angle_from_the_leaving_atom": 97}, {"atoms": "Si5–F7", "group": "F", "length_ang": 2.127, "bond_order": 0.18, "charge": -0.68, "hydrogen_bonds_accepted": 2, "angle_from_the_leaving_atom": 86}, {"atoms": "Si5–H19", "group": "H", "length_ang": 1.486, "bond_order": 0.93, "charge": -0.14, "angle_from_the_leaving_atom": 120}, {"atoms": "Si5–H20", "group": "H", "length_ang": 1.486, "bond_order": 0.93, "charge": -0.15, "angle_from_the_leaving_atom": 118}]}, {"point": "intermediate 1", "what": "an adduct", "molecules": "Si₆H₁₂F⁻ + 3 H₂O", "free_energy_at_25_C_kJ_per_mol": {"ωB97M-V": 49.9, "PBE0-D3(BJ)": 55.0, "r²SCAN-D4": 50.7, "LC-ωPBE-D3(BJ)": 62.8, "ωB97M-V in C-PCM": 48.6}, "energy_without_thermal_terms_by_ωB97M-V_kJ_per_mol": -19.3, "centre": "Si5", "centre's_charge": 0.48, "centre's_neighbours": [{"atoms": "Si5–Si4", "group": "SiH₂(Si), which leaves", "length_ang": 2.348, "bond_order": 0.97, "charge": 0.17}, {"atoms": "Si5–Si6", "group": "SiH₂(Si)", "length_ang": 2.451, "bond_order": 0.84, "charge": 0.08, "angle_from_the_leaving_atom": 95}, {"atoms": "Si5–F7", "group": "F", "length_ang": 1.974, "bond_order": 0.24, "charge": -0.66, "hydrogen_bonds_accepted": 2, "angle_from_the_leaving_atom": 89}, {"atoms": "Si5–H19", "group": "H", "length_ang": 1.489, "bond_order": 0.92, "charge": -0.15, "angle_from_the_leaving_atom": 121}, {"atoms": "Si5–H20", "group": "H", "length_ang": 1.49, "bond_order": 0.91, "charge": -0.16, "angle_from_the_leaving_atom": 119}]}, {"point": "held point 1", "what": "No lower saddle was found for this part, in which Si5–Si4 breaks. In its place this is the structure relaxed with Si4–Si5 held apart, from which DFT falls to the bonded side when it's let go.", "force_left_on_that_bond_eV_per_ang": 0.08, "free_energy_at_25_C_kJ_per_mol": {"ωB97M-V": 86.4, "PBE0-D3(BJ)": 101.2, "r²SCAN-D4": 96.4, "LC-ωPBE-D3(BJ)": 116.0, "ωB97M-V in C-PCM": 83.1}, "energy_without_thermal_terms_by_ωB97M-V_kJ_per_mol": 26.9, "centre": "Si5", "centre's_charge": 0.9, "centre's_neighbours": [{"atoms": "Si5–Si4", "group": "SiH₂(Si), which leaves", "length_ang": 4.217, "bond_order": 0, "charge": -0.35}, {"atoms": "Si5–Si6", "group": "SiH₂(Si)", "length_ang": 2.351, "bond_order": 0.98, "charge": 0.15, "angle_from_the_leaving_atom": 92}, {"atoms": "Si5–F7", "group": "F", "length_ang": 1.655, "bond_order": 0.59, "charge": -0.59, "hydrogen_bonds_accepted": 0, "angle_from_the_leaving_atom": 161}, {"atoms": "Si5–H19", "group": "H", "length_ang": 1.481, "bond_order": 0.93, "charge": -0.15, "angle_from_the_leaving_atom": 73}, {"atoms": "Si5–H20", "group": "H", "length_ang": 1.475, "bond_order": 0.92, "charge": -0.15, "angle_from_the_leaving_atom": 60}]}, {"point": "intermediate 2", "what": "an intermediate with the bond broken and a new group on the centre", "molecules": "Si₆H₁₂F⁻ + 3 H₂O", "free_energy_at_25_C_kJ_per_mol": {"ωB97M-V": 80.8, "PBE0-D3(BJ)": 96.4, "r²SCAN-D4": 90.9, "LC-ωPBE-D3(BJ)": 112.5, "ωB97M-V in C-PCM": 73.8}, "energy_without_thermal_terms_by_ωB97M-V_kJ_per_mol": 13.5, "centre": "Si5", "centre's_charge": 0.9, "centre's_neighbours": [{"atoms": "Si5–Si4", "group": "SiH₂(Si), which leaves", "length_ang": 4.359, "bond_order": 0, "charge": -0.34}, {"atoms": "Si5–Si6", "group": "SiH₂(Si)", "length_ang": 2.348, "bond_order": 0.97, "charge": 0.17, "angle_from_the_leaving_atom": 97}, {"atoms": "Si5–F7", "group": "F", "length_ang": 1.676, "bond_order": 0.53, "charge": -0.63, "hydrogen_bonds_accepted": 0, "angle_from_the_leaving_atom": 120}, {"atoms": "Si5–H19", "group": "H", "length_ang": 1.48, "bond_order": 0.92, "charge": -0.16, "angle_from_the_leaving_atom": 121}, {"atoms": "Si5–H20", "group": "H", "length_ang": 1.473, "bond_order": 0.91, "charge": -0.17, "angle_from_the_leaving_atom": 25}]}, {"point": "held point 2", "what": "No lower saddle was found for this part, in which Si5–O8 forms. In its place this is the structure relaxed with Si5–O8 held apart, from which DFT falls to the bonded side when it's let go.", "force_left_on_that_bond_eV_per_ang": 0.09, "free_energy_at_25_C_kJ_per_mol": {"ωB97M-V": 84.9, "PBE0-D3(BJ)": 97.6, "r²SCAN-D4": 92.5, "LC-ωPBE-D3(BJ)": 113.0, "ωB97M-V in C-PCM": 80.6}, "energy_without_thermal_terms_by_ωB97M-V_kJ_per_mol": 25.6, "centre": "Si5", "centre's_charge": 0.91, "centre's_neighbours": [{"atoms": "Si5–Si4", "group": "SiH₂(Si), which leaves", "length_ang": 5.199, "bond_order": 0, "charge": -0.36}, {"atoms": "Si5–Si6", "group": "SiH₂(Si)", "length_ang": 2.348, "bond_order": 0.98, "charge": 0.17, "angle_from_the_leaving_atom": 60}, {"atoms": "Si5–F7", "group": "F", "length_ang": 1.647, "bond_order": 0.59, "charge": -0.6, "hydrogen_bonds_accepted": 0, "angle_from_the_leaving_atom": 139}, {"atoms": "Si5–O8", "group": "OH₂", "length_ang": 3.367, "bond_order": 0.04, "charge": -0.83, "hydrogen_bonds_accepted": 0, "angle_from_the_leaving_atom": 42}, {"atoms": "Si5–H19", "group": "H", "length_ang": 1.483, "bond_order": 0.92, "charge": -0.15, "angle_from_the_leaving_atom": 115}, {"atoms": "Si5–H20", "group": "H", "length_ang": 1.479, "bond_order": 0.92, "charge": -0.16, "angle_from_the_leaving_atom": 58}]}, {"point": "intermediate 3", "what": "an intermediate with the bond broken and a new group on the centre", "molecules": "Si₆H₁₄OF⁻ + 2 H₂O", "free_energy_at_25_C_kJ_per_mol": {"ωB97M-V": 80.4, "PBE0-D3(BJ)": 93.3, "r²SCAN-D4": 88.5, "LC-ωPBE-D3(BJ)": 108.4, "ωB97M-V in C-PCM": 73.1}, "energy_without_thermal_terms_by_ωB97M-V_kJ_per_mol": 11.5, "centre": "Si5", "centre's_charge": 0.91, "centre's_neighbours": [{"atoms": "Si5–Si4", "group": "SiH₂(Si), which leaves", "length_ang": 4.664, "bond_order": 0, "charge": -0.35}, {"atoms": "Si5–Si6", "group": "SiH₂(Si)", "length_ang": 2.349, "bond_order": 0.96, "charge": 0.16, "angle_from_the_leaving_atom": 88}, {"atoms": "Si5–F7", "group": "F", "length_ang": 1.702, "bond_order": 0.49, "charge": -0.65, "hydrogen_bonds_accepted": 0, "angle_from_the_leaving_atom": 136}, {"atoms": "Si5–O8", "group": "OH₂", "length_ang": 2.219, "bond_order": 0.25, "charge": -0.74, "hydrogen_bonds_accepted": 0, "angle_from_the_leaving_atom": 43}, {"atoms": "Si5–H19", "group": "H", "length_ang": 1.48, "bond_order": 0.92, "charge": -0.17, "angle_from_the_leaving_atom": 118}, {"atoms": "Si5–H20", "group": "H", "length_ang": 1.475, "bond_order": 0.91, "charge": -0.17, "angle_from_the_leaving_atom": 45}]}, {"point": "saddle 2", "what": "Between the two ends of its descents, H24 moves from O8 to Si4.", "unstable_mode_per_cm": "1076i", "that_mode_mostly_changes": ["O8–H24", "Si4–H24"], "free_energy_at_25_C_kJ_per_mol": {"ωB97M-V": 92.4, "PBE0-D3(BJ)": 101.1, "r²SCAN-D4": 88.0, "LC-ωPBE-D3(BJ)": 113.9, "ωB97M-V in C-PCM": 85.1}, "energy_without_thermal_terms_by_ωB97M-V_kJ_per_mol": 34.8, "centre": "Si5", "centre's_charge": 0.93, "centre's_neighbours": [{"atoms": "Si5–Si4", "group": "SiH₂(Si), which leaves", "length_ang": 4.25, "bond_order": 0, "charge": -0.08}, {"atoms": "Si5–Si6", "group": "SiH₂(Si)", "length_ang": 2.359, "bond_order": 0.93, "charge": 0.13, "angle_from_the_leaving_atom": 81}, {"atoms": "Si5–F7", "group": "F", "length_ang": 1.781, "bond_order": 0.41, "charge": -0.69, "hydrogen_bonds_accepted": 0, "angle_from_the_leaving_atom": 139}, {"atoms": "Si5–O8", "group": "OH₂", "length_ang": 1.889, "bond_order": 0.44, "charge": -0.82, "hydrogen_bonds_accepted": 0, "angle_from_the_leaving_atom": 41}, {"atoms": "Si5–H19", "group": "H", "length_ang": 1.486, "bond_order": 0.9, "charge": -0.2, "angle_from_the_leaving_atom": 62}, {"atoms": "Si5–H20", "group": "H", "length_ang": 1.489, "bond_order": 0.9, "charge": -0.19, "angle_from_the_leaving_atom": 130}], "other_changing_bonds": [{"atoms": "Si4–H24", "length_ang": 1.836, "bond_order": 0.55}, {"atoms": "O8–H24", "length_ang": 1.256, "bond_order": 0.38}]}, {"point": "the products' complex", "molecules": "Si₆H₁₄OF⁻ + 2 H₂O", "free_energy_at_25_C_kJ_per_mol": {"ωB97M-V": -29.4, "PBE0-D3(BJ)": 0.5, "r²SCAN-D4": -13.9, "LC-ωPBE-D3(BJ)": -11.4, "ωB97M-V in C-PCM": -24.2}, "energy_without_thermal_terms_by_ωB97M-V_kJ_per_mol": -83.7, "centre": "Si5", "centre's_charge": 0.91, "centre's_neighbours": [{"atoms": "Si5–Si4", "group": "SiH₃(Si), which leaves", "length_ang": 6.046, "bond_order": 0, "charge": 0.4}, {"atoms": "Si5–Si6", "group": "SiH₂(Si)", "length_ang": 2.351, "bond_order": 0.94, "charge": 0.14}, {"atoms": "Si5–F7", "group": "F", "length_ang": 2.05, "bond_order": 0.26, "charge": -0.65, "hydrogen_bonds_accepted": 2}, {"atoms": "Si5–O8", "group": "OH", "length_ang": 1.748, "bond_order": 0.6, "charge": -0.96, "hydrogen_bonds_accepted": 0}, {"atoms": "Si5–H19", "group": "H", "length_ang": 1.487, "bond_order": 0.89, "charge": -0.2}, {"atoms": "Si5–H20", "group": "H", "length_ang": 1.482, "bond_order": 0.91, "charge": -0.18}], "imaginary_modes_counted_as_real_per_cm": ["10i"]}], "barrier": {"at_25_C_kJ_per_mol": {"ωB97M-V": 92.4, "PBE0-D3(BJ)": 101.2, "r²SCAN-D4": 96.4, "LC-ωPBE-D3(BJ)": 116.0, "ωB97M-V in C-PCM": 85.1}, "range_over_the_methods_kJ_per_mol": 30.9, "that_range_as_percent_of_ωB97M-V's_barrier": 33, "by_ωB97M-V_it_runs": "from the separate reactants to saddle 2", "its_parts_by_ωB97M-V_kJ_per_mol": {"energy_in_a_vacuum": -50.0, "the_continuum": 84.8, "zero_point_energy": -1.6, "thermal_enthalpy": -2.5, "minus_T_times_entropy": 61.7}, "the_same_rise_by_the_structures'_B3LYP-D4_kJ_per_mol": 117.8}, "rates": [{"celsius": 25, "barrier_by_ωB97M-V_kJ_per_mol": 92.4, "log10_of_the_rate_per_second_with_1_mol_per_L_of_etchant": {"ωB97M-V": -3.4, "PBE0-D3(BJ)": -4.9, "r²SCAN-D4": -4.1, "LC-ωPBE-D3(BJ)": -7.5, "ωB97M-V in C-PCM": -2.1}, "log10_of_the_dilute_rate_constant_from_the_separate_reactants_by_ωB97M-V_L_per_mol_s": -3.4}, {"celsius": 80, "barrier_by_ωB97M-V_kJ_per_mol": 103.6, "log10_of_the_rate_per_second_with_1_mol_per_L_of_etchant": {"ωB97M-V": -2.5, "PBE0-D3(BJ)": -3.7, "r²SCAN-D4": -2.9, "LC-ωPBE-D3(BJ)": -5.8, "ωB97M-V in C-PCM": -1.4}}], "another_path": {"mechanism": "associative: the centre takes a new group, and the bond breaks afterwards", "points": ["the reactants' complex", "saddle 1", "intermediate 1", "held point 1", "intermediate 2", {"point": "saddle 3", "what": "Between the two ends of its descents, Si5–O8 forms and H23 moves from O8 to Si4.", "unstable_mode_per_cm": "888i", "that_mode_mostly_changes": ["O8–H23", "Si4–H23"], "free_energy_at_25_C_kJ_per_mol": {"ωB97M-V": 93.1, "PBE0-D3(BJ)": 102.8, "r²SCAN-D4": 91.4, "LC-ωPBE-D3(BJ)": 113.7, "ωB97M-V in C-PCM": 88.3}, "energy_without_thermal_terms_by_ωB97M-V_kJ_per_mol": 35.0, "centre": "Si5", "centre's_charge": 0.9, "centre's_neighbours": [{"atoms": "Si5–Si4", "group": "SiH₂(Si), which leaves", "length_ang": 4.376, "bond_order": 0, "charge": -0.15}, {"atoms": "Si5–Si6", "group": "SiH₂(Si)", "length_ang": 2.352, "bond_order": 0.96, "charge": 0.15, "angle_from_the_leaving_atom": 66}, {"atoms": "Si5–F7", "group": "F", "length_ang": 1.736, "bond_order": 0.45, "charge": -0.67, "hydrogen_bonds_accepted": 0, "angle_from_the_leaving_atom": 142}, {"atoms": "Si5–O8", "group": "OH₂", "length_ang": 2.044, "bond_order": 0.34, "charge": -0.75, "hydrogen_bonds_accepted": 1, "angle_from_the_leaving_atom": 40}, {"atoms": "Si5–H19", "group": "H", "length_ang": 1.479, "bond_order": 0.9, "charge": -0.19, "angle_from_the_leaving_atom": 73}, {"atoms": "Si5–H20", "group": "H", "length_ang": 1.483, "bond_order": 0.91, "charge": -0.17, "angle_from_the_leaving_atom": 123}], "other_changing_bonds": [{"atoms": "Si4–H23", "length_ang": 1.891, "bond_order": 0.49}, {"atoms": "O8–H23", "length_ang": 1.198, "bond_order": 0.44}]}, "the products' complex"], "barrier_at_25_C_kJ_per_mol": {"ωB97M-V": 93.1, "PBE0-D3(BJ)": 102.8, "r²SCAN-D4": 96.4, "LC-ωPBE-D3(BJ)": 116.0, "ωB97M-V in C-PCM": 88.3}}, "net_reaction": {"about": "That bond's reaction with the neutral reagent, between separate molecules in the continuum with no explicit water, each at 1 mol/L but for water, which is pure. Against eight measured equilibria, ωB97M-V's net reactions are 28 kJ/mol (109%) too favourable for the four in which HF replaces a borate's OH, and 6 (47%) off on average for the rest. Against the NBS tables (Wagman et al., J. Phys. Chem. Ref. Data 11, Suppl. 2, 1982), ωB97M-V in SMD hydrates a lone HF 14 kJ/mol (43%) too weakly, and a water 4 kJ/mol (16%) too strongly, which by itself makes the side with HF too high.", "smiles": "F + [SiH2]1[SiH2][SiH2][SiH2][SiH2][SiH2]1 >> F[SiH2][SiH2][SiH2][SiH2][SiH2][SiH3]", "free_energy_at_25_C_kJ_per_mol": {"ωB97M-V": -72.6, "PBE0-D3(BJ)": -49.2, "r²SCAN-D4": -65.0, "LC-ωPBE-D3(BJ)": -57.6, "CCSD(T)": -62.8, "ωB97M-V in C-PCM": -70.9}, "energy_without_thermal_terms_by_ωB97M-V_kJ_per_mol": -103.3}, "other_saddles_or_held_points": {"about": "These are the structures' own B3LYP-D4 energies, with no thermal terms, above the reactants' complex. None is on the paths above.", "list": [{"between": ["the reactants' complex", "intermediate 2"], "is_a_saddle": true, "energy_kJ_per_mol": 87.5, "changing_bonds_ang": ["Si–Si 3.05"]}]}, "starts_in_the_search": 9365, "series": ["SiH₂ in a ring of SiH₂, in which what changes is the ring's size", "SiH₂–SiH₂ in the ring SiH₂(SiH₂)₅ with each etchant"], "structures_ang": {"the separate cluster": ["Si 1.718 -1.123 0.917", "Si 2.062 0.831 -0.339", "Si 0.193 2.237 -0.129", "Si -1.718 1.124 -0.917", "Si -2.062 -0.831 0.338", "Si -0.193 -2.237 0.129", "H 1.510 -0.752 2.344", "H 2.912 -2.012 0.844", "H 3.300 1.531 0.107", "H 2.234 0.463 -1.771", "H 0.000 2.575 1.308", "H 0.406 3.509 -0.875", "H -2.912 2.012 -0.844", "H -1.510 0.753 -2.344", "H -2.234 -0.463 1.771", "H -3.300 -1.531 -0.107", "H -0.406 -3.508 0.876", "H 0.001 -2.576 -1.308"], "the reactants' complex": ["Si 1.818 0.068 2.102", "Si 0.134 1.670 1.769", "Si -1.979 0.647 1.836", "Si -2.156 -1.092 0.268", "Si -0.441 -2.662 0.597", "Si 1.686 -1.669 0.528", "F 0.325 1.067 -2.536", "O 2.651 1.760 -1.640", "O -1.696 2.521 -1.831", "O -0.053 -1.385 -3.271", "H 1.638 -0.516 3.461", "H 3.162 0.709 2.058", "H 0.322 2.342 0.457", "H 0.217 2.713 2.830", "H -3.054 1.655 1.621", "H -2.170 0.064 3.195", "H -3.478 -1.763 0.414", "H -2.074 -0.546 -1.112", "H -0.618 -3.268 1.947", "H -0.538 -3.757 -0.408", "H 1.958 -1.129 -0.830", "H 2.726 -2.694 0.826", "H 1.755 1.473 -1.977", "H 3.056 0.949 -1.301", "H -0.909 1.960 -2.085", "H -1.431 2.952 -1.006", "H -0.928 -1.628 -2.937", "H 0.077 -0.440 -2.973"], "saddle 1": ["Si 1.186 -0.843 3.475", "Si -0.812 -1.899 2.833", "Si -1.153 -1.606 0.529", "Si -1.076 0.696 0.058", "Si 1.140 1.433 0.268", "Si 1.234 1.373 2.686", "F 1.197 1.427 -1.858", "O -0.503 2.262 -3.746", "O 0.935 -0.964 -2.873", "O -1.505 -0.425 -4.008", "H 2.308 -1.611 2.859", "H 1.349 -0.969 4.955", "H -0.814 -3.344 3.199", "H -1.955 -1.261 3.546", "H -2.453 -2.206 0.112", "H -0.079 -2.316 -0.224", "H -1.718 0.966 -1.255", "H -1.919 1.360 1.096", "H 1.459 2.871 0.076", "H 2.233 0.447 0.068", "H 0.118 2.085 3.387", "H 2.486 1.982 3.246", "H -0.951 1.410 -3.925", "H 0.130 2.030 -3.025", "H 0.925 -1.594 -2.137", "H 1.085 -0.074 -2.452", "H -2.182 -0.517 -3.320", "H -0.664 -0.712 -3.571"], "intermediate 1": ["Si 1.193 -0.806 3.504", "Si -0.788 -1.905 2.889", "Si -1.137 -1.646 0.582", "Si -1.080 0.646 0.057", "Si 1.139 1.400 0.191", "Si 1.200 1.385 2.642", "F 1.221 1.369 -1.781", "O -0.455 2.332 -3.690", "O 0.889 -1.004 -2.931", "O -1.497 -0.302 -4.103", "H 2.322 -1.581 2.907", "H 1.360 -0.900 4.986", "H -0.774 -3.348 3.271", "H -1.943 -1.276 3.592", "H -2.432 -2.265 0.177", "H -0.061 -2.357 -0.168", "H -1.750 0.862 -1.256", "H -1.917 1.335 1.083", "H 1.454 2.850 0.065", "H 2.251 0.412 0.105", "H 0.080 2.089 3.349", "H 2.440 2.020 3.205", "H -0.907 1.490 -3.911", "H 0.160 2.070 -2.969", "H 0.843 -1.667 -2.225", "H 1.070 -0.148 -2.468", "H -2.199 -0.407 -3.444", "H -0.684 -0.649 -3.660"], "held point 1": ["Si 1.426 -0.056 1.672", "Si 1.707 -2.385 1.699", "Si 0.393 -3.310 -0.012", "Si 0.869 -2.095 -1.985", "Si -2.152 0.198 -0.141", "Si -0.852 0.509 1.794", "F -3.479 1.165 0.064", "O 0.967 1.281 -2.379", "O 0.188 3.242 -0.627", "O -2.450 4.027 -0.304", "H 2.022 0.554 0.455", "H 2.080 0.583 2.853", "H 1.365 -2.853 3.076", "H 3.157 -2.680 1.498", "H 0.587 -4.799 0.049", "H -1.012 -3.107 0.467", "H 2.287 -2.639 -2.135", "H 0.199 -3.037 -2.981", "H -2.684 -1.174 -0.300", "H -1.544 0.664 -1.401", "H -1.492 -0.288 2.879", "H -1.008 1.946 2.154", "H 0.869 0.302 -2.204", "H 1.898 1.389 -2.627", "H 0.467 2.491 -1.206", "H 0.695 3.137 0.191", "H -1.526 3.702 -0.413", "H -2.976 3.230 -0.135"], "intermediate 2": ["Si -0.100 -2.793 1.058", "Si -0.997 -1.605 2.875", "Si -1.037 0.695 2.400", "Si 1.007 1.586 1.590", "Si -1.248 -0.133 -1.721", "Si -1.207 -2.356 -0.968", "F -2.890 0.176 -1.854", "O 1.201 -0.464 -1.580", "O 1.987 1.777 -2.908", "O 1.064 3.611 -1.092", "H -0.200 -4.263 1.299", "H 1.347 -2.482 0.902", "H -0.126 -1.881 4.058", "H -2.328 -2.213 3.186", "H -2.185 0.856 1.450", "H -1.502 1.385 3.649", "H 1.737 1.483 2.927", "H 1.539 0.265 1.030", "H -0.814 0.063 -3.122", "H -0.837 0.951 -0.811", "H -2.617 -2.826 -0.823", "H -0.589 -3.187 -2.041", "H 1.455 -0.270 -0.658", "H 1.551 0.312 -2.090", "H 1.676 2.475 -2.275", "H 2.945 1.903 -2.973", "H 0.137 3.826 -1.280", "H 1.032 3.107 -0.227"], "held point 2": ["Si 0.399 1.063 2.380", "Si -1.399 -0.395 2.778", "Si -2.676 -0.803 0.840", "Si -2.277 0.909 -0.741", "Si 1.711 -2.131 0.633", "Si 1.921 0.202 0.805", "F 2.385 -2.759 1.998", "O 0.017 -1.326 -2.163", "O 1.938 0.307 -3.431", "O 0.220 2.288 -2.622", "H 1.146 1.308 3.648", "H -0.097 2.383 1.902", "H -2.245 0.237 3.835", "H -0.821 -1.632 3.386", "H -2.253 -2.151 0.345", "H -4.074 -1.026 1.341", "H -2.658 2.061 0.177", "H -3.591 0.813 -1.506", "H 2.467 -2.735 -0.491", "H 0.315 -2.620 0.636", "H 3.323 0.474 1.237", "H 1.725 0.821 -0.527", "H -0.514 -0.613 -1.746", "H 0.738 -0.839 -2.619", "H 1.396 1.084 -3.143", "H 2.731 0.339 -2.874", "H -0.447 1.808 -2.059", "H 0.622 2.933 -2.019"], "intermediate 3": ["Si -0.295 -2.088 0.291", "Si -1.740 -1.414 2.015", "Si -1.718 0.921 2.299", "Si 0.483 1.704 1.933", "Si -1.530 0.814 -2.179", "Si -1.022 -1.456 -1.850", "F -3.128 0.642 -2.739", "O 0.519 1.236 -1.439", "O 2.749 -0.222 -2.004", "O 3.388 0.457 0.561", "H -0.173 -3.577 0.290", "H 1.067 -1.547 0.545", "H -1.270 -2.078 3.268", "H -3.095 -1.976 1.730", "H -2.704 1.461 1.313", "H -2.363 1.171 3.632", "H 0.329 3.113 2.487", "H 1.075 1.054 3.177", "H -0.967 1.449 -3.391", "H -1.827 1.697 -1.036", "H -2.216 -2.288 -2.181", "H 0.040 -1.837 -2.827", "H 0.606 1.322 -0.450", "H 1.304 0.705 -1.732", "H 3.361 0.226 -2.608", "H 3.096 -0.033 -1.096", "H 3.507 -0.304 1.151", "H 2.522 0.847 0.838"], "saddle 2": ["Si -0.972 2.683 -0.585", "Si -0.593 1.507 -2.581", "Si 1.506 0.453 -2.636", "Si 1.521 -1.434 -1.223", "Si 1.066 0.962 2.258", "Si -1.066 1.277 1.299", "F 1.058 2.688 2.700", "O 1.193 -0.865 1.798", "O -1.849 -2.701 -0.188", "O -0.940 -2.522 2.429", "H 0.109 3.695 -0.414", "H -2.247 3.448 -0.725", "H -1.670 0.485 -2.730", "H -0.749 2.453 -3.728", "H 2.508 1.473 -2.199", "H 1.823 0.183 -4.074", "H 2.738 -2.202 -1.685", "H 0.411 -2.252 -1.860", "H 2.290 1.165 1.439", "H 1.180 0.580 3.693", "H -1.766 0.029 0.879", "H -1.969 1.946 2.286", "H 0.449 -1.448 2.089", "H 1.328 -1.103 0.573", "H -1.062 -2.571 -0.749", "H -2.353 -1.878 -0.295", "H -1.283 -2.647 1.512", "H -0.660 -3.404 2.716"], "the products' complex": ["Si 0.440 1.529 0.517", "Si -1.593 0.640 1.286", "Si -2.894 0.094 -0.590", "Si -3.120 1.986 -1.960", "Si 1.158 -2.087 -0.670", "Si 1.239 0.193 -1.240", "F 2.323 -1.405 0.873", "O 0.250 -2.744 -2.012", "O 4.320 0.294 1.252", "O 1.382 -1.385 3.340", "H 1.421 1.623 1.633", "H 0.162 2.919 0.052", "H -2.338 1.620 2.125", "H -1.361 -0.578 2.111", "H -2.211 -0.981 -1.361", "H -4.241 -0.409 -0.202", "H -3.831 3.065 -1.224", "H -3.885 1.678 -3.198", "H 0.241 -2.455 0.440", "H 2.333 -2.956 -0.916", "H 2.631 0.622 -1.566", "H 0.411 0.519 -2.441", "H -0.636 -2.368 -2.123", "H 0.418 -1.314 3.269", "H -1.778 2.493 -2.348", "H 3.573 -0.332 1.087", "H 1.699 -1.393 2.402", "H 3.885 1.133 1.464"], "saddle 3": ["Si 0.503 1.996 2.298", "Si -1.185 0.365 2.374", "Si -2.733 0.583 0.621", "Si -1.618 0.968 -1.427", "Si 2.313 -0.427 -0.104", "Si 1.883 1.831 0.395", "F 3.298 -0.622 1.312", "O 1.155 -0.342 -1.786", "O 0.366 -2.891 -2.407", "O -1.235 -3.062 -0.130", "H 1.370 1.851 3.505", "H -0.114 3.352 2.375", "H -1.835 0.411 3.719", "H -0.515 -0.966 2.274", "H -3.522 -0.687 0.604", "H -3.704 1.642 1.042", "H -1.584 2.481 -1.423", "H -2.734 0.715 -2.419", "H 1.338 -1.460 0.307", "H 3.399 -0.798 -1.044", "H 3.168 2.513 0.738", "H 1.274 2.598 -0.725", "H 0.069 0.146 -1.660", "H 1.564 0.155 -2.515", "H -0.165 -2.863 -3.217", "H 0.685 -1.963 -2.278", "H -0.764 -2.509 0.512", "H -0.679 -3.016 -0.943"]}, "run_times": ["search by a learned potential (OrbMol-v2) plus a model of solvation (28 atoms): 738 s on 32 vCPUs (AMD EPYC).", "convergence of saddles, with the descents to their ends, by B3LYP-D4 in C-PCM water, in PySCF, 7 runs (28 atoms): 448 to 1,587 s each on 16 vCPUs (AMD EPYC, Intel Xeon).", "relaxation of the lowest candidates by B3LYP-D4 in C-PCM water, in PySCF, 6 runs (28 atoms): 35 to 590 s each on 16 vCPUs (AMD EPYC, Intel Xeon).", "vibrations by B3LYP-D4 in C-PCM water, in PySCF, 10 runs (28 atoms): 512 to 774 s each on 32 vCPUs (AMD EPYC, Intel Xeon).", "def2-TZVPD single points in PySCF, in four functionals in SMD water, and in ωB97M-V also in C-PCM and a vacuum, 16 runs (2 to 28 atoms): 11 to 2,535 s each on 4 vCPUs (AMD EPYC, Intel Xeon).", "search by a learned potential (OrbMol-v2) plus a model of solvation, 3 runs (10 to 20 atoms): 30 to 170 s each on 16 vCPUs (AMD EPYC, Intel Xeon).", "relaxation of the lowest candidates by B3LYP-D4 in C-PCM water, in PySCF, 2 runs (18 to 20 atoms): 118 to 226 s each on 8 vCPUs (AMD EPYC).", "vibrations by B3LYP-D4 in C-PCM water, in PySCF, 2 runs (18 to 20 atoms): 221 to 300 s each on 16 vCPUs (AMD EPYC).", "relaxation of the lowest candidates by B3LYP-D4 in C-PCM water, in PySCF, 2 runs (2 to 10 atoms): 12 to 149 s each on 4 vCPUs (AMD EPYC, Intel Xeon).", "vibrations by B3LYP-D4 in C-PCM water, in PySCF, 2 runs (2 to 10 atoms): 7 to 75 s each on 4 vCPUs (AMD EPYC, Intel Xeon).", "search by a learned potential (OrbMol-v2) plus a model of solvation (2 atoms): 11 s on 4 vCPUs (AMD EPYC)."]}